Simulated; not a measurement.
{"formula": "Ti5NbBi2", "space_group": "P-4m2", "property": "relaxed structure and formation energy", "method": {"name": "r²SCAN", "program": "dft", "known_error": "On compounds other than oxides and halides in our tests, it missed measured formation enthalpies by 0.06 eV per atom and volumes by 1.6% on average. Its competing phases and elements may have used any of our builds. Put on one zero, their energies agreed within 0.13 meV per atom in nine of ten, but about one magnetic run in fifty ended in another state."}, "notes": ["A learned potential took the relaxation's first steps, and DFT finished it. No distortion of lower symmetry was looked for, except any that an order of spins or orbitals brings, so the crystal may be unstable against one.", "The values with spin–orbit coupling rest on a further run, with no atom moved and the spins started along c. All the others leave it out. In our tests on four compounds of Pb, formation energies lay 0.12 eV per atom below measured enthalpies on average without the coupling, and 0.03 below with it.", "The hull is built from a list of measured and predicted phases of these elements, in the same method. Most of those were relaxed by a learned potential and then loosely by DFT, which in a few left the potential's cell as it was.", "In our tests the cohesive energies of 22 transition metals missed by 0.4 eV per atom on average, and a compound carries its elements' errors in proportion.", "Without spin–orbit coupling, which lowers free atoms of Tl, Pb, Bi and Po, the cohesive energy is too high.", "The states at the Fermi level are averaged over about 0.1 eV.", "A label such as Ti1 counts that element's sites, in the structure's order.", "The formation energy is relative to ω-Ti (lower in r²SCAN than its usual form), bcc Nb and rhombohedral Bi.", "Our list of phases has no other structure of this formula, so none was compared.", "r²SCAN can give a metal moments that are too large, or that the real one lacks, and can choose the wrong order."], "structure": {"cell": {"a": 5.321, "c": 5.318}, "sites": [["Ti", "1a", 0, 0, 0], ["Ti", "4k", 0.2473, 0.5, 0.2643], ["Nb", "1d", 0, 0, 0.5], ["Bi", "2g", 0, 0.5, 0.7628]], "relaxed_in": "r²SCAN", "before_relaxation": {"source": "a guess, made by putting other elements into another crystal's structure, and relaxing or resizing it with learned potentials", "space_group": "P-4m2", "cell": {"a": 5.286, "c": 5.311}, "sites": [["Ti", "1a", 0, 0, 0], ["Ti", "4k", 0.2493, 0.5, 0.2582], ["Nb", "1d", 0, 0, 0.5], ["Bi", "2g", 0, 0.5, 0.7586]]}}, "values": {"formation_energy_eV_per_atom": -0.161, "energy_above_hull_meV_per_atom": 26, "cohesive_energy_eV_per_atom": 4.46, "band_gap_eV": 0.0, "states_at_fermi_level_per_eV_per_atom": 0.55, "unenhanced_sommerfeld_coefficient_mJ_per_K2_per_mol_of_atoms": 1.31, "density_g_per_cm3": 8.27, "volume_Å3_per_atom": 18.82, "magnetic_order": "ferromagnetic", "kind_of_order_is_decided_in_this_method": true, "net_moment_μB_per_formula_unit": 4.47, "formation_energy_with_spin_orbit_eV_per_atom": -0.127, "band_gap_with_spin_orbit_eV": 0.0, "states_at_fermi_level_with_spin_orbit_per_eV_per_atom": 0.56, "dimensions_of_bonding": 3, "is_polar": false, "nearest_neighbours_Å": {"Ti–Ti": 2.63, "Ti–Nb": 2.66, "Ti–Bi": 2.94}, "neighbours": {"Ti1": "2 Nb at 2.66 Å (180° apart), 4 Bi at 2.94 Å and 8 Ti at 3.28 Å", "Ti2": "8 Ti (2 at 2.63 to 2.69 and 6 at 3.15 to 3.39 Å), 4 Bi (1 at 2.96, 1 at 2.97 and 2 at 2.98 Å) and 2 Nb at 3.22 Å", "Nb": "10 Ti (2 at 2.66 and 8 at 3.22 Å, the nearest two 180° apart) and 4 Bi at 3.01 Å", "Bi": "10 Ti at 2.94 to 2.98 Å and 2 Nb at 3.01 Å [icosahedron]"}, "lowest_mixture_of_other_formulas": [{"formula": "Ti3Bi", "space_group": "C2/m", "share_of_atoms": 0.5, "formation_energy_eV_per_atom": -0.189, "structure_is_from": "our own calculations"}, {"formula": "Ti2Bi", "space_group": "I4/mmm", "share_of_atoms": 0.375, "formation_energy_eV_per_atom": -0.248, "structure_is_from": "the Materials Project"}, {"formula": "Nb", "share_of_atoms": 0.125}], "energy_above_that_mixture_meV_per_atom": 26}, "notes_on_the_results": {"notes": ["The relaxed crystal is itself among the listed phases, one built by analogy with a form of Ti₅NbSb₂."]}, "run_times": {"relaxation_and_ground_state": ["The learned potential PET-MAD, first guess at the structure, which DFT may not use (8 atoms): 13 s on 4 vCPUs (AMD EPYC).", "r²SCAN single point, 9 runs: from 11 s (8 atoms, 54 k-points, spin-polarised) to 65 s (16 atoms, 144 k-points, spin-polarised, light settings) on 4 vCPUs (AMD EPYC), summing to 5.0 min.", "r²SCAN single point, 10 runs (spin-polarised): from 13 s (16 atoms, 144 k-points, light settings) to 44 s (16 atoms, 300 k-points) on 16 vCPUs (AMD EPYC), summing to 3.9 min.", "r²SCAN relaxation, 3 runs (spin-polarised, 5 steps): from 17 s (8 atoms, 250 k-points) to 45 s (16 atoms, 128 k-points) on 16 vCPUs (AMD EPYC), summing to 1.8 min.", "r²SCAN single point with band energies (8 atoms, 600 k-points, bands at 153 k-points, spin-polarised): 26 s on 16 vCPUs (AMD EPYC).", "r²SCAN single point with density of states (8 atoms, 128 k-points, 1,024-point k-mesh for the density of states, spin-polarised): 12 s on 16 vCPUs (AMD EPYC).", "r²SCAN+SOC single point with density of states (8 atoms, 128 k-points, 1,024-point k-mesh for the density of states): 36 s on 16 vCPUs (AMD EPYC).", "Together these used 2.2 vCPU-hours."]}}